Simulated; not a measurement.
{"subject": "A step of wet etching: the Ge–O bond of GeCl(OH)₂–OGeH₃, attacked in water by OH⁻, with 3 further water molecules", "context": "The cluster is a free molecule that stands for one site of GeO₂, with no lattice to hold it. The etchant is met in TMAH, KOH and ammonia baths. Clusters and etchants are crossed systematically, so this needn't be a workable etch, and one step's rate isn't a film's etch rate.", "cluster_smiles": "[OH][Ge:1]([OH])([Cl])[O:2][GeH3]", "etchant_smiles": "[OH-:3]", "numbered_atoms": "1 is the centre, 2 leaves it, and 3 or an atom like it attacks. Protons on N, O, S and halogens are free to move, so the names are of the starting forms.", "total_charge": -1, "method": {"search": "A learned potential (OrbMol-v2), with a correction for the solvent that we fitted to DFT, searched at random for the complexes, intermediates and saddles, with protons passing directly or by way of the other molecules. It kept only paths on which the named etchant breaks the named bond, though a water may bind the centre too, and which leave the cluster's other bonds whole. So an attack by another of the molecules, on another bond or on a capping group may be faster. Most of that search ran on a quicker network that we taught to copy the potential, which then refined the lowest. All structures are closed shells, so no path by way of radicals, or of the solid's own electrons and holes, was searched.", "structures_and_vibrations": "B3LYP-D4 in PySCF, in a C-PCM continuum of water with SMD's radii (but at least 2 Å for metals), then converged the lowest candidates, followed each saddle downhill to both its ends by relaxations in short steps, and gave the vibrations, by differences of its forces. Its basis is def2-SVP on H to F, and def2-TZVP on heavier atoms without the main groups' f functions, with diffuse functions on N, chalcogens and halogens. Every structure, vibration and energy here is from DFT or beyond. ", "energies": "Final energies are single points by PySCF, in the def2-TZVPD basis with density fitting, in SMD's continuum of water at 25 °C, with SMD18's radii for Br and I and at least 2 Å for each metal. Elements past Kr have def2's scalar-relativistic core potentials, and there is no other relativity, no spin–orbit coupling and no counterpoise correction. The second continuum is C-PCM, with 1.2 times the van der Waals radii (1.32 Å for H, and at least 2.4 Å for metals) and no surface tensions. The values in a vacuum are on the same structures. There most ions with two or more negative charges don't bind their last electrons, which only the basis holds in. CCSD(T) is a composite estimate of its basis limit in a vacuum, with ωB97M-V's solvation energy added: Hartree–Fock in quadruple zeta, MP2's correlation extrapolated from triple and quadruple zeta (both by PySCF), and Psi4's DLPNO-CCSD(T) less its local MP2 in triple zeta, with its normal cut-offs, but for a tight one on pairs and looser ones on triples. The bases are jun-cc-pV(n+d)Z for H, B to F and Al to Cl, cc-pwCVnZ for the d block, and aug-cc-pwCVnZ less its highest diffuse shell for the heavier p block, with core potentials from Cu on. The d block's outer cores and the heavier p block's d shells are correlated, and other cores are frozen. On 14 small reactions of ours, the local approximation was 0.014 eV (0.6% of their mean size) from canonical CCSD(T) on average, and at most 0.04 eV (3%), and bound every complex a little too weakly.", "charges_and_bond_orders": "Charges, Wiberg's bond orders (both in intrinsic atomic orbitals) and frontier levels are ωB97M-V's in SMD. Atoms are numbered by their lines in that point's own structure, and angles are in degrees.", "free_energies": "A free energy adds to each method's energy the zero-point and thermal terms of a rigid rotor and harmonic oscillator, with Grimme's free-rotor entropy for soft modes, at 1 mol/L. Each state is the lowest arrangement that was found for it, with no symmetry number or entropy of conformers, so values are for one bond. Changes of conformer and of hydrogen bonds, the moves of protons away from an intermediate's centre or within the reactants' and products' complexes, and a metal's uptake of water are all taken to be fast.", "barriers_and_rates": "The barrier is the largest rise in free energy along the path, from the separate reactants, their complex, or any intermediate that is reached before that rise's top. B3LYP-D4, with estimated thermal terms, judges which minima off the path are so reached. But where such a minimum seemed deep enough to raise the barrier, and its way in lay within about 30 kJ/mol of that top, ωB97M-V at 25 °C settles it for all methods. Every method's barrier is along the path that is lowest by ωB97M-V, which needn't be its own lowest. Rates are Eyring's, with no tunnelling or recrossing. The continuum is that of pure water at 25 °C at every temperature, which is a rough stand-in for a hot or concentrated bath, and its own entropy is counted in the energy. Bringing molecules together costs a gas's entropy here, so a barrier from the separate reactants probably grows too fast with temperature, by roughly 15 kJ/mol in 100 K, and these rates give no reliable activation energy."}, "known_errors": "These calculations missed their check against measurements, in every method. On 31 measured rates of molecules in water, ωB97M-V's barriers are 13 kJ/mol (17%) off on average, which is over a hundredfold in rate. It orders 49 of 53 clearly different pairs of molecules' rates rightly, but its differences are about as far off as the measured ones are large. Against 19 etch rates of Si, Ge and their compounds, each taken as one site's barrier, it's 27 kJ/mol (30%) off, and orders only 16 of 21 clear pairs rightly, so it doesn't predict selectivities. Its 22 activation energies are 30 kJ/mol (51%) too low on average. No molecule tested an oxidation, fluoride's attack on Si, or any bond of Si or Ge but Si–O, and nothing tested HfO₂, ZrO₂, a low-k film or any III–V compound but AlN. Water's own path also runs in such a bath, so a barrier above water's doesn't mean that this etchant slows the step. In our own tests, three new searches in place of the one, with an earlier and less thorough way of following them up, moved 102 barriers by 4 kJ/mol (6%) on average, 13 of them by over 10, and by at most 26. Converging and vibrating the structures again in a triple-zeta basis on every atom moved 21 smaller cases' barriers by 1.2 kJ/mol (1.4%) on average, and by at most 4. The forces leave out the grid's response. Adding it, on a finer grid, moved 34 structures' free energies by 0.3 kJ/mol on average (0.4% of a typical barrier), and by at most 3.", "separate_reactants": {"about": "The zero of every level is the cluster alone at 1 mol/L, and the etchant together with its waters at 1 mol/L, each in the continuum.", "cluster": {"centre": "Ge2", "centre's_charge": 1.62, "centre's_neighbours": [{"atoms": "Ge2–O5", "group": "O(Ge), which leaves", "length_ang": 1.748, "bond_order": 0.82, "charge": -0.94, "hydrogen_bonds_accepted": 0}, {"atoms": "Ge2–O1", "group": "OH", "length_ang": 1.77, "bond_order": 0.79, "charge": -0.86, "hydrogen_bonds_accepted": 0, "angle_from_the_leaving_atom": 114}, {"atoms": "Ge2–O3", "group": "OH", "length_ang": 1.767, "bond_order": 0.79, "charge": -0.86, "hydrogen_bonds_accepted": 0, "angle_from_the_leaving_atom": 112}, {"atoms": "Ge2–Cl4", "group": "Cl", "length_ang": 2.179, "bond_order": 0.82, "charge": -0.36, "hydrogen_bonds_accepted": 0, "angle_from_the_leaving_atom": 109}], "highest_filled_eV": -10.974, "lowest_empty_eV": 0.401}, "etchant_with_its_waters": {"molecules": "OH⁻ + 3 H₂O", "highest_filled_eV": -9.85}}, "mechanism": "associative: the centre takes a new group, and the bond breaks afterwards", "lowest_path_found": [{"point": "the reactants' complex", "molecules": "Ge₂H₄O₃Cl⁻ + 4 H₂O", "free_energy_at_25_C_kJ_per_mol": {"ωB97M-V": -17.0, "PBE0-D3(BJ)": -17.4, "r²SCAN-D4": -24.5, "LC-ωPBE-D3(BJ)": -9.6, "ωB97M-V in C-PCM": -22.8}, "energy_without_thermal_terms_by_ωB97M-V_kJ_per_mol": -97.6, "centre": "Ge2", "centre's_charge": 1.53, "centre's_neighbours": [{"atoms": "Ge2–O5", "group": "O(Ge), which leaves", "length_ang": 1.79, "bond_order": 0.72, "charge": -0.94, "hydrogen_bonds_accepted": 1}, {"atoms": "Ge2–O1", "group": "OH", "length_ang": 1.785, "bond_order": 0.76, "charge": -0.9, "hydrogen_bonds_accepted": 0, "angle_from_the_leaving_atom": 105}, {"atoms": "Ge2–O3", "group": "O", "length_ang": 1.715, "bond_order": 1.02, "charge": -1.02, "hydrogen_bonds_accepted": 2, "angle_from_the_leaving_atom": 114}, {"atoms": "Ge2–Cl4", "group": "Cl", "length_ang": 2.207, "bond_order": 0.78, "charge": -0.4, "hydrogen_bonds_accepted": 0, "angle_from_the_leaving_atom": 105}]}, {"point": "saddle 1", "what": "Between the two ends of its descents, Ge2–O9 forms, H12 moves from O8 to O3 and H20 moves from O9 to O8.", "unstable_mode_per_cm": "874i", "that_mode_mostly_changes": ["O8–H12", "O3–H12"], "free_energy_at_25_C_kJ_per_mol": {"ωB97M-V": 18.1, "PBE0-D3(BJ)": 18.1, "r²SCAN-D4": 4.5, "LC-ωPBE-D3(BJ)": 23.7, "ωB97M-V in C-PCM": 6.8}, "energy_without_thermal_terms_by_ωB97M-V_kJ_per_mol": -51.3, "centre": "Ge2", "centre's_charge": 1.58, "centre's_neighbours": [{"atoms": "Ge2–O5", "group": "O(Ge), which leaves", "length_ang": 1.789, "bond_order": 0.72, "charge": -0.92, "hydrogen_bonds_accepted": 1}, {"atoms": "Ge2–O1", "group": "OH", "length_ang": 1.802, "bond_order": 0.73, "charge": -0.87, "hydrogen_bonds_accepted": 0, "angle_from_the_leaving_atom": 117}, {"atoms": "Ge2–O3", "group": "OH", "length_ang": 1.759, "bond_order": 0.86, "charge": -0.92, "hydrogen_bonds_accepted": 1, "angle_from_the_leaving_atom": 120}, {"atoms": "Ge2–Cl4", "group": "Cl", "length_ang": 2.358, "bond_order": 0.59, "charge": -0.52, "hydrogen_bonds_accepted": 0, "angle_from_the_leaving_atom": 95}, {"atoms": "Ge2–O9", "group": "OH₂", "length_ang": 2.083, "bond_order": 0.36, "charge": -0.73, "hydrogen_bonds_accepted": 0, "angle_from_the_leaving_atom": 86}], "other_changing_bonds": [{"atoms": "O3–H12", "length_ang": 1.169, "bond_order": 0.47}, {"atoms": "O8–H12", "length_ang": 1.264, "bond_order": 0.39}, {"atoms": "O8–H20", "length_ang": 1.446, "bond_order": 0.25}, {"atoms": "O9–H20", "length_ang": 1.063, "bond_order": 0.59}]}, {"point": "intermediate 1", "what": "an adduct", "molecules": "Ge₂H₆O₄Cl⁻ + 3 H₂O", "free_energy_at_25_C_kJ_per_mol": {"ωB97M-V": -48.2, "PBE0-D3(BJ)": -38.9, "r²SCAN-D4": -48.4, "LC-ωPBE-D3(BJ)": -36.4, "ωB97M-V in C-PCM": -63.9}, "energy_without_thermal_terms_by_ωB97M-V_kJ_per_mol": -129.9, "centre": "Ge2", "centre's_charge": 1.62, "centre's_neighbours": [{"atoms": "Ge2–O5", "group": "O(Ge), which leaves", "length_ang": 1.833, "bond_order": 0.63, "charge": -0.94, "hydrogen_bonds_accepted": 1}, {"atoms": "Ge2–O1", "group": "OH", "length_ang": 1.813, "bond_order": 0.7, "charge": -0.85, "hydrogen_bonds_accepted": 1, "angle_from_the_leaving_atom": 94}, {"atoms": "Ge2–O3", "group": "OH", "length_ang": 1.803, "bond_order": 0.73, "charge": -0.87, "hydrogen_bonds_accepted": 0, "angle_from_the_leaving_atom": 94}, {"atoms": "Ge2–Cl4", "group": "Cl", "length_ang": 2.497, "bond_order": 0.47, "charge": -0.61, "hydrogen_bonds_accepted": 0, "angle_from_the_leaving_atom": 179}, {"atoms": "Ge2–O10", "group": "OH", "length_ang": 1.811, "bond_order": 0.7, "charge": -0.84, "hydrogen_bonds_accepted": 1, "angle_from_the_leaving_atom": 94}]}, {"point": "saddle 2", "what": "Between the two ends of its descents, H17 moves from O10 to O8 and H20 moves from O8 to O5.", "unstable_mode_per_cm": "1022i", "that_mode_mostly_changes": ["O8–H17", "O10–H17"], "free_energy_at_25_C_kJ_per_mol": {"ωB97M-V": 12.4, "PBE0-D3(BJ)": 12.6, "r²SCAN-D4": -1.6, "LC-ωPBE-D3(BJ)": 18.1, "ωB97M-V in C-PCM": 0.2}, "energy_without_thermal_terms_by_ωB97M-V_kJ_per_mol": -54.5, "centre": "Ge2", "centre's_charge": 1.58, "centre's_neighbours": [{"atoms": "Ge2–O5", "group": "OH(Ge), which leaves", "length_ang": 1.977, "bond_order": 0.43, "charge": -0.81, "hydrogen_bonds_accepted": 0}, {"atoms": "Ge2–O1", "group": "OH", "length_ang": 1.803, "bond_order": 0.73, "charge": -0.88, "hydrogen_bonds_accepted": 0, "angle_from_the_leaving_atom": 88}, {"atoms": "Ge2–O3", "group": "OH", "length_ang": 1.814, "bond_order": 0.69, "charge": -0.84, "hydrogen_bonds_accepted": 1, "angle_from_the_leaving_atom": 87}, {"atoms": "Ge2–Cl4", "group": "Cl", "length_ang": 2.408, "bond_order": 0.55, "charge": -0.56, "hydrogen_bonds_accepted": 0, "angle_from_the_leaving_atom": 175}, {"atoms": "Ge2–O10", "group": "OH", "length_ang": 1.759, "bond_order": 0.85, "charge": -0.93, "hydrogen_bonds_accepted": 1, "angle_from_the_leaving_atom": 91}], "other_changing_bonds": [{"atoms": "O5–H20", "length_ang": 1.072, "bond_order": 0.58}, {"atoms": "O8–H17", "length_ang": 1.233, "bond_order": 0.41}, {"atoms": "O8–H20", "length_ang": 1.42, "bond_order": 0.26}, {"atoms": "O10–H17", "length_ang": 1.199, "bond_order": 0.44}]}, {"point": "intermediate 2", "what": "an adduct", "molecules": "Ge₂H₆O₄Cl⁻ + 3 H₂O", "free_energy_at_25_C_kJ_per_mol": {"ωB97M-V": 4.0, "PBE0-D3(BJ)": 10.4, "r²SCAN-D4": -0.7, "LC-ωPBE-D3(BJ)": 14.5, "ωB97M-V in C-PCM": -5.2}, "energy_without_thermal_terms_by_ωB97M-V_kJ_per_mol": -68.2, "centre": "Ge2", "centre's_charge": 1.57, "centre's_neighbours": [{"atoms": "Ge2–O5", "group": "OH(Ge), which leaves", "length_ang": 2.016, "bond_order": 0.38, "charge": -0.79, "hydrogen_bonds_accepted": 0}, {"atoms": "Ge2–O1", "group": "OH", "length_ang": 1.809, "bond_order": 0.71, "charge": -0.88, "hydrogen_bonds_accepted": 0, "angle_from_the_leaving_atom": 84}, {"atoms": "Ge2–O3", "group": "OH", "length_ang": 1.812, "bond_order": 0.7, "charge": -0.89, "hydrogen_bonds_accepted": 0, "angle_from_the_leaving_atom": 87}, {"atoms": "Ge2–Cl4", "group": "Cl", "length_ang": 2.466, "bond_order": 0.49, "charge": -0.6, "hydrogen_bonds_accepted": 0, "angle_from_the_leaving_atom": 169}, {"atoms": "Ge2–O7", "group": "O", "length_ang": 1.723, "bond_order": 0.98, "charge": -1.02, "hydrogen_bonds_accepted": 2, "angle_from_the_leaving_atom": 94}], "imaginary_modes_counted_as_real_per_cm": ["8i"]}, {"point": "saddle 3", "what": "Between the two ends of its descents, Ge2–O5 breaks.", "unstable_mode_per_cm": "95i", "that_mode_mostly_changes": ["Ge2–O5"], "free_energy_at_25_C_kJ_per_mol": {"ωB97M-V": 10.9, "PBE0-D3(BJ)": 17.6, "r²SCAN-D4": 7.8, "LC-ωPBE-D3(BJ)": 22.0, "ωB97M-V in C-PCM": 0.8}, "energy_without_thermal_terms_by_ωB97M-V_kJ_per_mol": -67.1, "centre": "Ge2", "centre's_charge": 1.55, "centre's_neighbours": [{"atoms": "Ge2–O5", "group": "OH(Ge), which leaves", "length_ang": 2.358, "bond_order": 0.2, "charge": -0.82, "hydrogen_bonds_accepted": 0}, {"atoms": "Ge2–O1", "group": "OH", "length_ang": 1.801, "bond_order": 0.73, "charge": -0.88, "hydrogen_bonds_accepted": 0, "angle_from_the_leaving_atom": 80}, {"atoms": "Ge2–O3", "group": "OH", "length_ang": 1.814, "bond_order": 0.68, "charge": -0.84, "hydrogen_bonds_accepted": 1, "angle_from_the_leaving_atom": 80}, {"atoms": "Ge2–Cl4", "group": "Cl", "length_ang": 2.287, "bond_order": 0.67, "charge": -0.48, "hydrogen_bonds_accepted": 0, "angle_from_the_leaving_atom": 169}, {"atoms": "Ge2–O7", "group": "O", "length_ang": 1.718, "bond_order": 1.01, "charge": -1.01, "hydrogen_bonds_accepted": 2, "angle_from_the_leaving_atom": 88}]}, {"point": "the products' complex", "molecules": "GeH₄O₄Cl⁻ + GeH₄O + 2 H₂O", "free_energy_at_25_C_kJ_per_mol": {"ωB97M-V": -41.4, "PBE0-D3(BJ)": -33.5, "r²SCAN-D4": -42.2, "LC-ωPBE-D3(BJ)": -29.4, "ωB97M-V in C-PCM": -57.3}, "energy_without_thermal_terms_by_ωB97M-V_kJ_per_mol": -124.1, "centre": "Ge2", "centre's_charge": 1.65, "centre's_neighbours": [{"atoms": "Ge2–O5", "group": "OH(Ge), which leaves", "length_ang": 3.802, "bond_order": 0, "charge": -0.87, "hydrogen_bonds_accepted": 1}, {"atoms": "Ge2–O1", "group": "OH", "length_ang": 1.837, "bond_order": 0.64, "charge": -0.87, "hydrogen_bonds_accepted": 1}, {"atoms": "Ge2–O3", "group": "OH", "length_ang": 1.798, "bond_order": 0.75, "charge": -0.88, "hydrogen_bonds_accepted": 0}, {"atoms": "Ge2–Cl4", "group": "Cl", "length_ang": 2.629, "bond_order": 0.37, "charge": -0.68, "hydrogen_bonds_accepted": 0}, {"atoms": "Ge2–O9", "group": "OH", "length_ang": 1.807, "bond_order": 0.7, "charge": -0.84, "hydrogen_bonds_accepted": 1}, {"atoms": "Ge2–O10", "group": "OH", "length_ang": 1.785, "bond_order": 0.76, "charge": -0.89, "hydrogen_bonds_accepted": 0}]}], "barrier": {"at_25_C_kJ_per_mol": {"ωB97M-V": 60.6, "PBE0-D3(BJ)": 56.4, "r²SCAN-D4": 56.1, "LC-ωPBE-D3(BJ)": 58.4, "ωB97M-V in C-PCM": 64.6}, "range_over_the_methods_kJ_per_mol": 8.5, "that_range_as_percent_of_ωB97M-V's_barrier": 14, "by_ωB97M-V_it_runs": "from intermediate 1 to saddle 2", "its_parts_by_ωB97M-V_kJ_per_mol": {"energy_in_a_vacuum": 76.6, "the_continuum": -1.2, "zero_point_energy": -16.8, "thermal_enthalpy": -2.3, "minus_T_times_entropy": 4.2}, "the_same_rise_by_the_structures'_B3LYP-D4_kJ_per_mol": 49.7}, "rates": [{"celsius": 25, "barrier_by_ωB97M-V_kJ_per_mol": 60.6, "log10_of_the_rate_per_second_with_1_mol_per_L_of_etchant": {"ωB97M-V": 2.2, "PBE0-D3(BJ)": 2.9, "r²SCAN-D4": 3.0, "LC-ωPBE-D3(BJ)": 2.6, "ωB97M-V in C-PCM": 1.5}}, {"celsius": 80, "barrier_by_ωB97M-V_kJ_per_mol": 61.3, "log10_of_the_rate_per_second_with_1_mol_per_L_of_etchant": {"ωB97M-V": 3.8, "PBE0-D3(BJ)": 4.5, "r²SCAN-D4": 4.5, "LC-ωPBE-D3(BJ)": 4.2, "ωB97M-V in C-PCM": 3.3}}], "another_path": {"mechanism": "associative: the centre takes a new group, and the bond breaks afterwards", "points": ["the reactants' complex", "saddle 1", "intermediate 1", {"point": "saddle 4", "what": "Between the two ends of its descents, Ge2–O5 breaks, H16 moves from O7 to O8 and H17 moves from O8 to O5.", "unstable_mode_per_cm": "978i", "that_mode_mostly_changes": ["O8–H16", "O7–H16"], "free_energy_at_25_C_kJ_per_mol": {"ωB97M-V": 16.9, "PBE0-D3(BJ)": 18.5, "r²SCAN-D4": 3.3, "LC-ωPBE-D3(BJ)": 23.1, "ωB97M-V in C-PCM": 12.3}, "energy_without_thermal_terms_by_ωB97M-V_kJ_per_mol": -51.3, "centre": "Ge2", "centre's_charge": 1.57, "centre's_neighbours": [{"atoms": "Ge2–O5", "group": "OH(Ge), which leaves", "length_ang": 2.069, "bond_order": 0.36, "charge": -0.81, "hydrogen_bonds_accepted": 1}, {"atoms": "Ge2–O1", "group": "OH", "length_ang": 1.807, "bond_order": 0.72, "charge": -0.87, "hydrogen_bonds_accepted": 0, "angle_from_the_leaving_atom": 85}, {"atoms": "Ge2–O3", "group": "OH", "length_ang": 1.803, "bond_order": 0.72, "charge": -0.88, "hydrogen_bonds_accepted": 0, "angle_from_the_leaving_atom": 88}, {"atoms": "Ge2–Cl4", "group": "Cl", "length_ang": 2.341, "bond_order": 0.61, "charge": -0.52, "hydrogen_bonds_accepted": 0, "angle_from_the_leaving_atom": 176}, {"atoms": "Ge2–O7", "group": "OH", "length_ang": 1.761, "bond_order": 0.84, "charge": -0.94, "hydrogen_bonds_accepted": 1, "angle_from_the_leaving_atom": 89}], "other_changing_bonds": [{"atoms": "O5–H17", "length_ang": 1.065, "bond_order": 0.59}, {"atoms": "O7–H16", "length_ang": 1.188, "bond_order": 0.45}, {"atoms": "O8–H16", "length_ang": 1.245, "bond_order": 0.4}, {"atoms": "O8–H17", "length_ang": 1.438, "bond_order": 0.25}]}, "the products' complex"], "barrier_at_25_C_kJ_per_mol": {"ωB97M-V": 65.1, "PBE0-D3(BJ)": 57.3, "r²SCAN-D4": 51.7, "LC-ωPBE-D3(BJ)": 59.5, "ωB97M-V in C-PCM": 76.1}}, "net_reaction": {"about": "That bond's reaction with the neutral reagent, between separate molecules in the continuum with no explicit water, each at 1 mol/L but for water, which is pure. Against eight measured equilibria, ωB97M-V's net reactions are 28 kJ/mol (109%) too favourable for the four in which HF replaces a borate's OH, and 6 (47%) off on average for the rest.", "smiles": "O + [OH][Ge]([OH])([Cl])[O][GeH3] >> [OH][GeH3] + [OH][Ge]([OH])([OH])[Cl]", "free_energy_at_25_C_kJ_per_mol": {"ωB97M-V": -1.9, "PBE0-D3(BJ)": -2.5, "r²SCAN-D4": -3.3, "LC-ωPBE-D3(BJ)": -0.6, "CCSD(T)": -0.1, "ωB97M-V in C-PCM": 0.4}, "energy_without_thermal_terms_by_ωB97M-V_kJ_per_mol": 14.9}, "other_saddles_or_held_points": {"about": "These are the structures' own B3LYP-D4 energies, with no thermal terms, above the reactants' complex. None is on the paths above.", "list": [{"between": ["the products' complex", "an adduct"], "is_a_saddle": true, "energy_kJ_per_mol": 27.1, "changing_bonds_ang": ["Ge–Cl 2.51", "Ge–O 2.52"]}, {"between": ["intermediate 1", "an adduct"], "is_a_saddle": true, "energy_kJ_per_mol": 29.7, "changing_bonds_ang": ["Ge–O 2.57"]}, {"between": ["the reactants' complex", "an adduct"], "is_a_saddle": true, "energy_kJ_per_mol": 35.7, "changing_bonds_ang": ["Ge–O 2.35"]}, {"between": ["intermediate 2", "an adduct"], "is_a_saddle": true, "energy_kJ_per_mol": 51.8, "changing_bonds_ang": ["O–H 1.15", "O–H 1.29"]}, {"between": ["an adduct", "an adduct"], "is_a_saddle": true, "energy_kJ_per_mol": 55.8, "changing_bonds_ang": ["O–H 1.47", "O–H 1.05", "O–H 1.10", "O–H 1.36"]}, {"between": ["intermediate 1", "an adduct"], "is_a_saddle": true, "energy_kJ_per_mol": 57.2, "changing_bonds_ang": ["O–H 1.07", "O–H 1.28", "O–H 1.15", "O–H 1.41"]}]}, "starts_in_the_search": 9575, "series": ["Ge–OGeH₃, with OH or Cl on the centre, in which what changes is the number of Cl groups on the centre", "GeCl(OH)₂–OGeH₃ with each etchant"], "structures_ang": {"the separate cluster": ["O -0.994 -0.337 2.290", "Ge -0.953 -0.440 0.524", "O -1.861 -1.930 0.244", "Cl -1.999 1.265 -0.340", "O 0.660 -0.528 -0.144", "Ge 1.703 0.729 -0.987", "H -0.511 0.433 2.636", "H -1.885 -2.186 -0.693", "H 1.731 1.970 -0.084", "H 1.052 1.004 -2.349", "H 3.057 0.020 -1.094"], "the reactants' complex": ["O -1.002 -1.705 1.707", "Ge -0.365 -1.602 0.042", "O 1.273 -1.122 -0.129", "Cl -0.708 -3.644 -0.723", "O -1.528 -0.566 -0.842", "Ge -1.611 -0.253 -2.641", "O 1.531 1.404 -0.911", "O 2.355 -0.224 2.124", "O -0.181 0.685 2.799", "O -0.873 1.932 0.388", "H -0.766 -0.872 2.196", "H 1.982 -0.586 1.264", "H -0.210 -0.487 -3.227", "H -2.647 -1.236 -3.208", "H -2.064 1.208 -2.749", "H 1.440 0.433 -0.672", "H 0.003 1.900 -0.067", "H 2.973 0.472 1.857", "H -0.431 1.210 2.002", "H 0.768 0.461 2.649", "H 1.384 1.442 -1.868", "H -1.324 1.150 0.007"], "saddle 1": ["O -0.350 -2.885 0.581", "Ge 0.076 -1.205 0.090", "O 1.719 -0.588 0.212", "Cl 0.299 -1.834 -2.172", "O -1.275 -0.068 -0.204", "Ge -2.622 -0.163 -1.430", "O 2.176 1.646 -1.211", "O 2.001 0.301 2.452", "O -0.208 -0.767 2.106", "O -0.229 2.535 -0.018", "H -0.320 -3.466 -0.196", "H 1.936 -0.122 1.262", "H -3.722 0.695 -0.786", "H -2.118 0.446 -2.746", "H -3.040 -1.632 -1.579", "H 2.033 0.771 -0.755", "H 0.626 2.348 -0.464", "H 1.951 1.268 2.412", "H -0.965 -0.167 2.205", "H 0.660 -0.237 2.417", "H 2.043 1.464 -2.153", "H -0.671 1.659 -0.024"], "intermediate 1": ["O 1.287 -0.172 1.171", "Ge 0.877 -0.925 -0.427", "O 2.152 -1.055 -1.695", "Cl 1.811 -3.036 0.526", "O 0.166 0.620 -1.109", "Ge 1.086 1.999 -1.840", "O -1.879 -2.105 1.966", "O -2.180 1.370 -0.010", "O -1.109 0.580 2.439", "O -0.673 -1.847 -0.587", "H 1.721 -0.834 1.734", "H 2.707 -1.832 -1.520", "H 1.365 1.665 -3.315", "H 2.390 2.198 -1.048", "H 0.143 3.205 -1.702", "H -1.683 -1.186 2.254", "H -2.266 2.324 -0.157", "H -1.327 1.117 -0.455", "H -1.579 0.947 1.655", "H -0.217 0.374 2.082", "H -1.477 -2.138 1.072", "H -1.313 -1.269 -1.035"], "saddle 2": ["O 1.615 -2.429 0.285", "Ge 0.263 -1.292 -0.074", "O -0.772 -0.774 1.323", "Cl -1.222 -3.146 -0.468", "O 1.478 0.187 0.421", "Ge 1.786 0.908 2.090", "O -2.380 0.456 -2.102", "O 1.362 1.404 -1.715", "O -2.086 1.593 0.465", "O 0.035 -0.622 -1.685", "H 1.310 -3.342 0.161", "H -1.490 -1.414 1.457", "H 0.607 1.831 2.418", "H 1.893 -0.303 3.018", "H 3.107 1.670 1.926", "H -1.510 -0.019 -1.977", "H 0.649 0.402 -1.800", "H -3.050 -0.243 -2.098", "H -2.273 1.271 -0.444", "H 1.524 0.858 -0.415", "H -1.618 0.834 0.872", "H 0.770 2.168 -1.656"], "intermediate 2": ["O 0.833 2.433 -0.575", "Ge 0.465 1.218 0.714", "O 1.867 0.269 1.359", "Cl 0.927 2.952 2.404", "O 0.443 -0.090 -0.820", "Ge 1.393 -0.021 -2.407", "O -1.146 0.862 1.210", "O -1.486 -1.525 2.186", "O -2.812 0.306 -0.781", "O -0.280 -2.479 -0.023", "H 1.056 3.281 -0.160", "H 2.203 0.709 2.156", "H 2.806 0.444 -2.046", "H 0.633 0.961 -3.301", "H 1.341 -1.468 -2.914", "H -1.335 -0.572 1.868", "H -0.941 -1.621 2.982", "H -0.962 -2.862 -0.596", "H -2.256 -0.061 -1.483", "H -2.162 0.521 -0.045", "H -0.750 -2.236 0.821", "H 0.162 -1.022 -0.550"], "saddle 3": ["O 2.147 0.133 2.006", "Ge 0.504 0.525 1.381", "O 0.508 1.716 0.012", "Cl 0.076 2.061 3.021", "O 1.314 -0.835 -0.367", "Ge 2.096 -0.246 -1.916", "O -0.802 -0.580 1.539", "O -3.147 0.232 0.664", "O -1.782 1.219 -1.582", "O -0.830 -2.498 -0.227", "H 2.537 -0.508 1.388", "H 0.395 2.619 0.352", "H 3.164 0.739 -1.434", "H 1.020 0.408 -2.793", "H 2.702 -1.491 -2.586", "H -2.260 -0.045 1.055", "H -3.463 0.947 1.236", "H -0.887 -1.811 0.514", "H -2.358 0.898 -0.851", "H -0.936 1.409 -1.126", "H -0.640 -3.339 0.215", "H 0.646 -1.552 -0.500"], "the products' complex": ["O -0.771 1.866 -0.770", "Ge 0.951 1.499 -0.247", "O 1.651 3.018 -0.907", "Cl 3.351 1.209 0.788", "O -0.996 -0.960 1.901", "Ge 0.119 -2.378 1.623", "O -2.490 -0.228 -0.312", "O -0.892 -1.256 -2.287", "O 0.440 1.374 1.482", "O 1.292 -0.014 -1.129", "H -0.815 2.076 -1.715", "H 2.597 3.046 -0.682", "H 1.543 -1.931 1.984", "H 0.004 -2.795 0.148", "H -0.411 -3.473 2.561", "H -1.970 0.600 -0.457", "H -1.566 -0.975 -1.617", "H -2.073 -0.601 0.501", "H 1.241 1.260 2.022", "H -0.502 -0.112 1.798", "H 0.481 -0.374 -1.568", "H -1.181 -0.850 -3.118"], "saddle 4": ["O -1.852 0.606 -1.899", "Ge -1.046 1.010 -0.333", "O -1.798 0.358 1.170", "Cl -2.276 2.987 -0.093", "O -0.088 -0.810 -0.556", "Ge -0.804 -2.350 -1.276", "O 0.533 1.790 -0.309", "O 2.087 0.168 -1.220", "O 1.566 1.667 2.187", "O 1.218 -1.128 2.058", "H -2.507 1.288 -2.117", "H -1.413 -0.508 1.378", "H -2.238 -2.388 -0.745", "H -0.716 -2.227 -2.802", "H 0.074 -3.481 -0.723", "H 1.369 1.071 -0.751", "H 0.895 -0.567 -0.888", "H 2.759 -0.039 -0.553", "H 0.951 2.093 2.803", "H 1.157 1.795 1.288", "H 1.356 -0.162 2.189", "H 0.773 -1.172 1.191"]}, "run_times": ["search by a learned potential (OrbMol-v2) plus a model of solvation, 3 runs (11 to 22 atoms): 62 to 1,019 s each on 16 vCPUs (AMD EPYC).", "convergence of saddles, with the descents to their ends, by B3LYP-D4 in C-PCM water, in PySCF, 13 runs (22 atoms): 71 to 953 s each on 8 vCPUs (AMD EPYC, Intel Xeon).", "relaxation of the lowest candidates by B3LYP-D4 in C-PCM water, in PySCF, 4 runs (22 atoms): 360 to 481 s each on 8 vCPUs (AMD EPYC, Intel Xeon).", "vibrations by B3LYP-D4 in C-PCM water, in PySCF, 9 runs (11 to 22 atoms): 120 to 751 s each on 16 vCPUs (AMD EPYC, Intel Xeon).", "def2-TZVPD single points in PySCF, in four functionals in SMD water, and in ωB97M-V also in C-PCM and a vacuum, 15 runs (3 to 22 atoms): 18 to 1,074 s each on 4 vCPUs (AMD EPYC, Intel Xeon).", "relaxation of the lowest candidates by B3LYP-D4 in C-PCM water, in PySCF, 5 runs (3 to 11 atoms): 17 to 314 s each on 4 vCPUs (AMD EPYC).", "vibrations by B3LYP-D4 in C-PCM water, in PySCF, 4 runs (3 to 11 atoms): 7 to 113 s each on 4 vCPUs (AMD EPYC).", "search by a learned potential (OrbMol-v2) plus a model of solvation, 3 runs (3 to 8 atoms): 10 to 186 s each on 4 vCPUs (AMD EPYC)."]}